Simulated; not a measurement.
{"series": "Core levels after adsorption of AlMeCl2 on Ru(0001)", "what_changes": "how the surface is ended", "about": "These values are gathered from the members' own records, and the series may have further members that aren't given here. A pair of members is compared in the methods that have both. The methods disagree on it if two put it in opposite orders, each by more than any stated margin, and it's otherwise too close to tell if one is within that margin. Signs are counted likewise. A percentage is null where the mean size is within the margin. Agreement between methods doesn't show that they're right.", "quantities": [{"quantity": "Al 2p3/2 binding energy from the Fermi level, in eV", "methods_and_checks": ["Plane-wave PAW DFT in VASP 6.6.1, as the difference of total energies with and without a core hole, corrected on a surface for the hole's periodic images. Each functional takes the same structure, which r²SCAN+rVV10 in our DFT code relaxed, mostly from a learned potential's proposal. Each element's binding energies are tied to one measured line, so the functionals' agreement on their size shows little, and it's their changes between members that test them. The runs have a frozen core, and on our test molecules r²SCAN's 2p shifts of Al, Si, P and S were on average 6 to 7% larger than all-electron PySCF's, by up to 0.6 eV, and some metals' were off by as large a share or more. A small shift whose initial- and final-state parts nearly cancel can be off by a larger one. A member with unlike atoms of an element gives the sort that its note names. Unless the quantity names an element, that atom can be of another element from one member to the next, as the one that binds comes first. Outside metals each face has its own zero, its vacuum level, so a change of binding energy between faces includes that of their potentials, and spectra wouldn't show it as it stands. Members can differ in their site and coverage, and their own records have the known errors."], "members": [{"member": "bare Ru(0001)", "note": "2p3/2 of Al in AlMeCl2, bonded to C and 2 Cl, and to 3 Ru of the surface; its sort is unchecked against measurements", "r²SCAN": 73.06, "RPBE": 73.07, "PBEsol": 73.0}, {"member": "Ru(0001), with a full layer of H in fcc hollows", "note": "2p3/2 of Al in AlMeCl2, bonded to C and 2 Cl, and to Ru of the surface; its sort is unchecked against measurements", "r²SCAN": 73.23, "RPBE": 73.2, "PBEsol": 73.1}, {"member": "Ru(0001), with a quarter layer of O in hcp hollows (2×2)", "note": "2p3/2 of Al in AlMeCl2, bonded to C and 2 Cl, and to O of the surface; its sort is unchecked against measurements", "r²SCAN": 74.19, "RPBE": 74.15, "PBEsol": 74.02}], "agreement": {"margin": 0.1, "all methods": {"on_each_member's_sign": {"agree": 3, "disagree": 0}, "on_each_pair's_order": {"agree": 2, "disagree": 0, "too_close_to_tell": 1}}, "RPBE against r²SCAN": {"on_each_member's_sign": {"agree": 3, "disagree": 0}, "on_each_pair's_order": {"agree": 3, "disagree": 0}, "mean_difference": -0.02, "mean_absolute_difference_as_percent_of_the_mean_size": 0.0, "mean_absolute_difference_in_changes_between_members_as_percent_of_their_mean_size": 4.4}, "PBEsol against r²SCAN": {"on_each_member's_sign": {"agree": 3, "disagree": 0}, "on_each_pair's_order": {"agree": 2, "disagree": 0, "too_close_to_tell": 1}, "mean_difference": -0.12, "mean_absolute_difference_as_percent_of_the_mean_size": 0.2, "mean_absolute_difference_in_changes_between_members_as_percent_of_their_mean_size": 9.7}}}, {"quantity": "shift from free AlMeCl2's Al bonded to C and 2 Cl, in eV", "methods_and_checks": ["Plane-wave PAW DFT in VASP 6.6.1, as the difference of total energies with and without a core hole, corrected on a surface for the hole's periodic images. Each functional takes the same structure, which r²SCAN+rVV10 in our DFT code relaxed, mostly from a learned potential's proposal. Each element's binding energies are tied to one measured line, so the functionals' agreement on their size shows little, and it's their changes between members that test them. The runs have a frozen core, and on our test molecules r²SCAN's 2p shifts of Al, Si, P and S were on average 6 to 7% larger than all-electron PySCF's, by up to 0.6 eV, and some metals' were off by as large a share or more. A small shift whose initial- and final-state parts nearly cancel can be off by a larger one. A member with unlike atoms of an element gives the sort that its note names. Unless the quantity names an element, that atom can be of another element from one member to the next, as the one that binds comes first. Outside metals each face has its own zero, its vacuum level, so a change of binding energy between faces includes that of their potentials, and spectra wouldn't show it as it stands. Members can differ in their site and coverage, and their own records have the known errors."], "members": [{"member": "bare Ru(0001)", "note": "2p3/2 of Al in AlMeCl2, bonded to C and 2 Cl, and to 3 Ru of the surface; counted from free AlMeCl2's Al bonded to C and 2 Cl; its sort is unchecked against measurements", "r²SCAN": -3.43, "RPBE": -3.43, "PBEsol": -3.21}, {"member": "Ru(0001), with a full layer of H in fcc hollows", "note": "2p3/2 of Al in AlMeCl2, bonded to C and 2 Cl, and to Ru of the surface; counted from free AlMeCl2's Al bonded to C and 2 Cl; its sort is unchecked against measurements", "r²SCAN": -3.31, "RPBE": -3.32, "PBEsol": -3.25}, {"member": "Ru(0001), with a quarter layer of O in hcp hollows (2×2)", "note": "2p3/2 of Al in AlMeCl2, bonded to C and 2 Cl, and to O of the surface; counted from free AlMeCl2's Al bonded to C and 2 Cl; its sort is unchecked against measurements", "r²SCAN": -2.14, "RPBE": -2.19, "PBEsol": -2.07}], "agreement": {"margin": 0.1, "all methods": {"on_each_member's_sign": {"agree": 3, "disagree": 0}, "on_each_pair's_order": {"agree": 2, "disagree": 0, "too_close_to_tell": 1}}, "RPBE against r²SCAN": {"on_each_member's_sign": {"agree": 3, "disagree": 0}, "on_each_pair's_order": {"agree": 3, "disagree": 0}, "mean_difference": -0.02, "mean_absolute_difference_as_percent_of_the_mean_size": 0.7, "mean_absolute_difference_in_changes_between_members_as_percent_of_their_mean_size": 3.9}, "PBEsol against r²SCAN": {"on_each_member's_sign": {"agree": 3, "disagree": 0}, "on_each_pair's_order": {"agree": 2, "disagree": 0, "too_close_to_tell": 1}, "mean_difference": 0.117, "mean_absolute_difference_as_percent_of_the_mean_size": 3.9, "mean_absolute_difference_in_changes_between_members_as_percent_of_their_mean_size": 12.4}}}, {"quantity": "Cl 2p3/2 binding energy from the Fermi level, in eV", "methods_and_checks": ["Plane-wave PAW DFT in VASP 6.6.1, as the difference of total energies with and without a core hole, corrected on a surface for the hole's periodic images. Each functional takes the same structure, which r²SCAN+rVV10 in our DFT code relaxed, mostly from a learned potential's proposal. Each element's binding energies are tied to one measured line, so the functionals' agreement on their size shows little, and it's their changes between members that test them. The runs have a frozen core, and on our test molecules r²SCAN's 2p shifts of Al, Si, P and S were on average 6 to 7% larger than all-electron PySCF's, by up to 0.6 eV, and some metals' were off by as large a share or more. A small shift whose initial- and final-state parts nearly cancel can be off by a larger one. A member with unlike atoms of an element gives the sort that its note names. Unless the quantity names an element, that atom can be of another element from one member to the next, as the one that binds comes first. Outside metals each face has its own zero, its vacuum level, so a change of binding energy between faces includes that of their potentials, and spectra wouldn't show it as it stands. Members can differ in their site and coverage, and their own records have the known errors."], "members": [{"member": "bare Ru(0001)", "note": "2p3/2 of Cl in AlMeCl2, bonded to Al, and to Ru of the surface; its sort is unchecked against measurements", "r²SCAN": 198.65, "RPBE": 198.67, "PBEsol": 198.67}, {"member": "Ru(0001), with a full layer of H in fcc hollows", "note": "2p3/2 of Cl in AlMeCl2, bonded to Al; its sort is unchecked against measurements", "r²SCAN": 198.01, "RPBE": 198.05, "PBEsol": 198.02}, {"member": "Ru(0001), with a quarter layer of O in hcp hollows (2×2)", "note": "2p3/2 of Cl in AlMeCl2, bonded to Al, and to Ru of the surface; its sort is unchecked against measurements", "r²SCAN": 198.83, "RPBE": 198.85, "PBEsol": 198.83}], "agreement": {"margin": 0.1, "all methods": {"on_each_member's_sign": {"agree": 3, "disagree": 0}, "on_each_pair's_order": {"agree": 3, "disagree": 0}}, "RPBE against r²SCAN": {"on_each_member's_sign": {"agree": 3, "disagree": 0}, "on_each_pair's_order": {"agree": 3, "disagree": 0}, "mean_difference": 0.0267, "mean_absolute_difference_as_percent_of_the_mean_size": 0.0, "mean_absolute_difference_in_changes_between_members_as_percent_of_their_mean_size": 2.4}, "PBEsol against r²SCAN": {"on_each_member's_sign": {"agree": 3, "disagree": 0}, "on_each_pair's_order": {"agree": 3, "disagree": 0}, "mean_difference": 0.01, "mean_absolute_difference_as_percent_of_the_mean_size": 0.0, "mean_absolute_difference_in_changes_between_members_as_percent_of_their_mean_size": 2.4}}}, {"quantity": "shift from free AlMeCl2's Cl bonded to Al, in eV", "methods_and_checks": ["Plane-wave PAW DFT in VASP 6.6.1, as the difference of total energies with and without a core hole, corrected on a surface for the hole's periodic images. Each functional takes the same structure, which r²SCAN+rVV10 in our DFT code relaxed, mostly from a learned potential's proposal. Each element's binding energies are tied to one measured line, so the functionals' agreement on their size shows little, and it's their changes between members that test them. The runs have a frozen core, and on our test molecules r²SCAN's 2p shifts of Al, Si, P and S were on average 6 to 7% larger than all-electron PySCF's, by up to 0.6 eV, and some metals' were off by as large a share or more. A small shift whose initial- and final-state parts nearly cancel can be off by a larger one. A member with unlike atoms of an element gives the sort that its note names. Unless the quantity names an element, that atom can be of another element from one member to the next, as the one that binds comes first. Outside metals each face has its own zero, its vacuum level, so a change of binding energy between faces includes that of their potentials, and spectra wouldn't show it as it stands. Members can differ in their site and coverage, and their own records have the known errors."], "members": [{"member": "bare Ru(0001)", "note": "2p3/2 of Cl in AlMeCl2, bonded to Al, and to Ru of the surface; counted from free AlMeCl2's Cl bonded to Al; its sort is unchecked against measurements", "r²SCAN": -2.2, "RPBE": -2.28, "PBEsol": -2.07}, {"member": "Ru(0001), with a full layer of H in fcc hollows", "note": "2p3/2 of Cl in AlMeCl2, bonded to Al; counted from free AlMeCl2's Cl bonded to Al; its sort is unchecked against measurements", "r²SCAN": -2.89, "RPBE": -2.93, "PBEsol": -2.86}, {"member": "Ru(0001), with a quarter layer of O in hcp hollows (2×2)", "note": "2p3/2 of Cl in AlMeCl2, bonded to Al, and to Ru of the surface; counted from free AlMeCl2's Cl bonded to Al; its sort is unchecked against measurements", "r²SCAN": -1.86, "RPBE": -1.95, "PBEsol": -1.77}], "agreement": {"margin": 0.1, "all methods": {"on_each_member's_sign": {"agree": 3, "disagree": 0}, "on_each_pair's_order": {"agree": 3, "disagree": 0}}, "RPBE against r²SCAN": {"on_each_member's_sign": {"agree": 3, "disagree": 0}, "on_each_pair's_order": {"agree": 3, "disagree": 0}, "mean_difference": -0.07, "mean_absolute_difference_as_percent_of_the_mean_size": 3.0, "mean_absolute_difference_in_changes_between_members_as_percent_of_their_mean_size": 4.9}, "PBEsol against r²SCAN": {"on_each_member's_sign": {"agree": 3, "disagree": 0}, "on_each_pair's_order": {"agree": 3, "disagree": 0}, "mean_difference": 0.0833, "mean_absolute_difference_as_percent_of_the_mean_size": 3.6, "mean_absolute_difference_in_changes_between_members_as_percent_of_their_mean_size": 9.7}}}, {"quantity": "C 1s binding energy from the Fermi level, in eV", "methods_and_checks": ["Plane-wave PAW DFT in VASP 6.6.1, as the difference of total energies with and without a core hole, corrected on a surface for the hole's periodic images. Each functional takes the same structure, which r²SCAN+rVV10 in our DFT code relaxed, mostly from a learned potential's proposal. Each element's binding energies are tied to one measured line, so the functionals' agreement on their size shows little, and it's their changes between members that test them. The runs have a frozen core, and on our test molecules r²SCAN's 2p shifts of Al, Si, P and S were on average 6 to 7% larger than all-electron PySCF's, by up to 0.6 eV, and some metals' were off by as large a share or more. A small shift whose initial- and final-state parts nearly cancel can be off by a larger one. A member with unlike atoms of an element gives the sort that its note names. Unless the quantity names an element, that atom can be of another element from one member to the next, as the one that binds comes first. Outside metals each face has its own zero, its vacuum level, so a change of binding energy between faces includes that of their potentials, and spectra wouldn't show it as it stands. Members can differ in their site and coverage, and their own records have the known errors."], "members": [{"member": "bare Ru(0001)", "note": "1s of C in AlMeCl2, bonded to 3 H and Al; its sort is unchecked against measurements", "r²SCAN": 282.85, "RPBE": 282.97, "PBEsol": 282.94}, {"member": "Ru(0001), with a full layer of H in fcc hollows", "note": "1s of C in AlMeCl2, bonded to 3 H and Al; its sort is unchecked against measurements", "r²SCAN": 282.56, "RPBE": 282.67, "PBEsol": 282.65}, {"member": "Ru(0001), with a quarter layer of O in hcp hollows (2×2)", "note": "1s of C in AlMeCl2, bonded to 3 H and Al; its own record has a doubt; its sort is unchecked against measurements. With a hole in every cell the work function is under 2 eV, so the species probably draws too many electrons.", "r²SCAN": 283.67, "RPBE": 283.85, "PBEsol": 283.77}], "agreement": {"margin": 0.1, "all methods": {"on_each_member's_sign": {"agree": 3, "disagree": 0}, "on_each_pair's_order": {"agree": 3, "disagree": 0}}, "RPBE against r²SCAN": {"on_each_member's_sign": {"agree": 3, "disagree": 0}, "on_each_pair's_order": {"agree": 3, "disagree": 0}, "mean_difference": 0.137, "mean_absolute_difference_as_percent_of_the_mean_size": 0.0, "mean_absolute_difference_in_changes_between_members_as_percent_of_their_mean_size": 6.3}, "PBEsol against r²SCAN": {"on_each_member's_sign": {"agree": 3, "disagree": 0}, "on_each_pair's_order": {"agree": 3, "disagree": 0}, "mean_difference": 0.0933, "mean_absolute_difference_as_percent_of_the_mean_size": 0.0, "mean_absolute_difference_in_changes_between_members_as_percent_of_their_mean_size": 0.9}}}, {"quantity": "shift from free AlMeCl2's C bonded to 3 H and Al, in eV", "methods_and_checks": ["Plane-wave PAW DFT in VASP 6.6.1, as the difference of total energies with and without a core hole, corrected on a surface for the hole's periodic images. Each functional takes the same structure, which r²SCAN+rVV10 in our DFT code relaxed, mostly from a learned potential's proposal. Each element's binding energies are tied to one measured line, so the functionals' agreement on their size shows little, and it's their changes between members that test them. The runs have a frozen core, and on our test molecules r²SCAN's 2p shifts of Al, Si, P and S were on average 6 to 7% larger than all-electron PySCF's, by up to 0.6 eV, and some metals' were off by as large a share or more. A small shift whose initial- and final-state parts nearly cancel can be off by a larger one. A member with unlike atoms of an element gives the sort that its note names. Unless the quantity names an element, that atom can be of another element from one member to the next, as the one that binds comes first. Outside metals each face has its own zero, its vacuum level, so a change of binding energy between faces includes that of their potentials, and spectra wouldn't show it as it stands. Members can differ in their site and coverage, and their own records have the known errors."], "members": [{"member": "bare Ru(0001)", "note": "1s of C in AlMeCl2, bonded to 3 H and Al; counted from free AlMeCl2's C bonded to 3 H and Al; its sort is unchecked against measurements", "r²SCAN": -2.47, "RPBE": -2.51, "PBEsol": -2.36}, {"member": "Ru(0001), with a full layer of H in fcc hollows", "note": "1s of C in AlMeCl2, bonded to 3 H and Al; counted from free AlMeCl2's C bonded to 3 H and Al; its sort is unchecked against measurements", "r²SCAN": -2.81, "RPBE": -2.84, "PBEsol": -2.79}, {"member": "Ru(0001), with a quarter layer of O in hcp hollows (2×2)", "note": "1s of C in AlMeCl2, bonded to 3 H and Al; counted from free AlMeCl2's C bonded to 3 H and Al; its own record has a doubt; its sort is unchecked against measurements. With a hole in every cell the work function is under 2 eV, so the species probably draws too many electrons.", "r²SCAN": -1.49, "RPBE": -1.48, "PBEsol": -1.39}], "agreement": {"margin": 0.1, "all methods": {"on_each_member's_sign": {"agree": 3, "disagree": 0}, "on_each_pair's_order": {"agree": 3, "disagree": 0}}, "RPBE against r²SCAN": {"on_each_member's_sign": {"agree": 3, "disagree": 0}, "on_each_pair's_order": {"agree": 3, "disagree": 0}, "mean_difference": -0.02, "mean_absolute_difference_as_percent_of_the_mean_size": 1.2, "mean_absolute_difference_in_changes_between_members_as_percent_of_their_mean_size": 3.8}, "PBEsol against r²SCAN": {"on_each_member's_sign": {"agree": 3, "disagree": 0}, "on_each_pair's_order": {"agree": 3, "disagree": 0}, "mean_difference": 0.0767, "mean_absolute_difference_as_percent_of_the_mean_size": 3.4, "mean_absolute_difference_in_changes_between_members_as_percent_of_their_mean_size": 6.8}}}, {"quantity": "shift from the substrate's own line, of a surface atom that the species has changed, in eV", "methods_and_checks": ["Plane-wave PAW DFT in VASP 6.6.1, as the difference of total energies with and without a core hole, corrected on a surface for the hole's periodic images. Each functional takes the same structure, which r²SCAN+rVV10 in our DFT code relaxed, mostly from a learned potential's proposal. Each element's binding energies are tied to one measured line, so the functionals' agreement on their size shows little, and it's their changes between members that test them. The runs have a frozen core, and on our test molecules r²SCAN's 2p shifts of Al, Si, P and S were on average 6 to 7% larger than all-electron PySCF's, by up to 0.6 eV, and some metals' were off by as large a share or more. A small shift whose initial- and final-state parts nearly cancel can be off by a larger one. A member with unlike atoms of an element gives the sort that its note names. Unless the quantity names an element, that atom can be of another element from one member to the next, as the one that binds comes first. Outside metals each face has its own zero, its vacuum level, so a change of binding energy between faces includes that of their potentials, and spectra wouldn't show it as it stands. Members can differ in their site and coverage, and their own records have the known errors."], "members": [{"member": "bare Ru(0001)", "note": "3d5/2 of surface Ru bonded to 9 Ru, and to Cl and Al of the species; its sort is unchecked against measurements", "r²SCAN": -0.22, "RPBE": -0.21, "PBEsol": -0.19}, {"member": "Ru(0001), with a full layer of H in fcc hollows", "note": "3d5/2 of surface Ru bonded to 3 H and 9 Ru, and to Al of the species; its sort is unchecked against measurements", "r²SCAN": -0.24, "RPBE": -0.22, "PBEsol": -0.26}, {"member": "Ru(0001), with a quarter layer of O in hcp hollows (2×2)", "note": "3d5/2 of surface Ru bonded to 9 Ru, and to Cl of the species; its sort is unchecked against measurements", "r²SCAN": -0.39, "RPBE": -0.36, "PBEsol": -0.33}], "agreement": {"margin": 0.1, "all methods": {"on_each_member's_sign": {"agree": 3, "disagree": 0}, "on_each_pair's_order": {"agree": 1, "disagree": 0, "too_close_to_tell": 2}}, "RPBE against r²SCAN": {"on_each_member's_sign": {"agree": 3, "disagree": 0}, "on_each_pair's_order": {"agree": 2, "disagree": 0, "too_close_to_tell": 1}, "mean_difference": 0.02, "mean_absolute_difference_as_percent_of_the_mean_size": 7.1, "mean_absolute_difference_in_changes_between_members_as_percent_of_their_mean_size": 11.8}, "PBEsol against r²SCAN": {"on_each_member's_sign": {"agree": 3, "disagree": 0}, "on_each_pair's_order": {"agree": 1, "disagree": 0, "too_close_to_tell": 2}, "mean_difference": 0.0233, "mean_absolute_difference_as_percent_of_the_mean_size": 12.9, "mean_absolute_difference_in_changes_between_members_as_percent_of_their_mean_size": 47.1}}}]}